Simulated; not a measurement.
{"formula": "Rb3Pr2PmS6", "space_group": "C2/m", "property": "band gap", "method": {"name": "HSE06, without phonons or spin–orbit coupling", "program": "our DFT code", "known_error": "In our tests on six semiconductors with 4f electrons in the core, HSE06's gap was narrower than the measured one, mostly an edge of absorption, by 0.35 eV on average and by up to 0.6."}, "notes": ["HSE06's band edges were sought on its k-mesh, at points where the ground state's bands lie at or near their edges, and where its own levels pointed to a narrower gap. So a place that symmetry doesn't fix is usually taken from those bands, and is only rough.", "Real 4f levels can lie within the gap, and absorb light below it.", "Coordinates of k are in the reciprocal axes of the conventional cell.", "The remaining notes are on the crystal's structure and ground state.", "Pr and Pm are calculated as trivalent, with their 4f electrons held in the core, so those moments and levels are left out. Their PAW files are pslibrary's, regenerated with an added f projector that was set by agreement with VASP."], "structure": {"cell": {"a": 7.286, "b": 12.621, "c": 8.01, "beta": 107.65}, "sites": [["Rb", "2a", 0, 0, 0], ["Rb", "4g", 0, 0.3328, 0], ["Pr", "4h", 0, 0.1667, 0.5], ["Pm", "2d", 0, 0.5, 0.5], ["S", "4i", 0.2373, 0, 0.7006], ["S", "8j", 0.2316, 0.3352, 0.7007]], "relaxed_in": "r²SCAN+rVV10", "starting_structure": "a calculated one from the Alexandria database"}, "values": {"band_gap_eV": 3.13, "gap_type": "indirect", "valence_top_at": "Γ", "conduction_bottom_at": "zone-boundary point k = (0, 1, 0)", "least_direct_gap_eV": 3.42, "least_direct_gap_at": "near k = (0.5, 0.39, −0.47)"}, "ground_state": {"method": "r²SCAN+rVV10", "program": "our DFT code", "energy_above_hull_meV_per_atom": 1, "band_gap_eV": 2.53, "magnetic_order_without_4f_moments": "none"}, "run_times": {"this_property": ["Our DFT code, HSE06 single point with band energies (12 atoms, 30 k-points, bands at 6 k-points): 3.5 min on 16 vCPUs (Intel Xeon)."]}}